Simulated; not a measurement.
{"formula": "Zr6VZn5", "space_group": "Cmmm", "property": "relaxed structure and formation energy", "method": {"name": "r²SCAN", "program": "dft", "known_error": "On magnetic metals in our tests, it missed measured formation enthalpies by 0.08 eV per atom and volumes by 2% on average. Its competing phases and elements may have used any of our builds. Put on one zero, their energies agreed within 0.13 meV per atom in nine of ten, but about one magnetic run in fifty ended in another state."}, "notes": ["A learned potential took the relaxation's first steps, and DFT finished it. No distortion of lower symmetry was looked for, except any that an order of spins or orbitals brings, so the crystal may be unstable against one.", "The hull is built from a list of measured and predicted phases of these elements, in the same method. Most of those were relaxed by a learned potential and then loosely by DFT, which in a few left the potential's cell as it was.", "In our tests the cohesive energies of 22 transition metals missed by 0.4 eV per atom on average, and a compound carries its elements' errors in proportion.", "The states at the Fermi level are averaged over about 0.1 eV.", "A label such as Zr1 counts that element's sites, in the structure's order.", "The formation energy is relative to ω-Zr (lower in r²SCAN than its usual form), bcc V and hcp Zn.", "Our list of phases has no other structure of this formula, so none was compared.", "r²SCAN can give a metal moments that are too large, or that the real one lacks, and can choose the wrong order."], "caution": "Some of these results are doubtful; see the notes after them.", "structure": {"cell": {"a": 4.724, "b": 14.16, "c": 6.655}, "sites": [["Zr", "4k", 0, 0, 0.2522], ["Zr", "8n", 0, 0.3322, 0.2487], ["V", "2b", 0.5, 0, 0], ["Zn", "2c", 0.5, 0, 0.5], ["Zn", "4i", 0, 0.1614, 0], ["Zn", "4j", 0, 0.1671, 0.5]], "relaxed_in": "r²SCAN", "before_relaxation": {"source": "a calculated one from the Alexandria database", "space_group": "Cmmm", "cell": {"a": 4.741, "b": 14.189, "c": 6.666}, "sites": [["Zr", "4k", 0, 0, 0.2474], ["Zr", "8n", 0, 0.3339, 0.2477], ["V", "2b", 0.5, 0, 0], ["Zn", "2c", 0.5, 0, 0.5], ["Zn", "4i", 0, 0.164, 0], ["Zn", "4j", 0, 0.1677, 0.5]]}}, "values": {"formation_energy_eV_per_atom": -0.26, "energy_above_hull_meV_per_atom": 9, "cohesive_energy_eV_per_atom": 4.11, "band_gap_eV": 0.0, "states_at_fermi_level_per_eV_per_atom": 0.56, "unenhanced_sommerfeld_coefficient_mJ_per_K2_per_mol_of_atoms": 1.32, "density_g_per_cm3": 6.9, "volume_Å3_per_atom": 18.55, "magnetic_order": "antiferromagnetic", "kind_of_order_is_decided_in_this_method": false, "net_moment_μB_per_formula_unit": 0.0, "dimensions_of_bonding": 3, "is_polar": false, "nearest_neighbours_Å": {"Zr–Zn": 2.84, "Zr–V": 2.9}, "neighbours": {"Zr1": "6 Zn (2 at 2.84 and 4 at 2.88 Å), 2 V at 2.90 Å and 6 Zr (1 at 3.30, 4 at 3.35 and 1 at 3.36 Å)", "Zr2": "7 Zn at 2.87 to 2.93 Å, 1 V at 2.90 Å and 6 Zr at 3.31 to 3.35 Å", "V": "8 Zr at 2.90 Å and 6 Zn (4 at 3.29 and 2 at 3.33 Å)", "Zn1": "8 Zr (4 at 2.88 and 4 at 2.91 Å), 2 V at 3.33 Å and 4 Zn at 3.34 Å", "Zn2": "8 Zr (2 at 2.84, 4 at 2.89 and 2 at 2.93 Å), 2 V at 3.29 Å and 2 Zn at 3.33 Å", "Zn3": "8 Zr (2 at 2.87, 2 at 2.88 and 4 at 2.89 Å) and 6 Zn (4 at 3.33 and 2 at 3.34 Å)"}, "lowest_mixture_of_other_formulas": [{"formula": "ZrZn", "space_group": "Pm-3m", "share_of_atoms": 0.833, "formation_energy_eV_per_atom": -0.322, "structure_is_from": "the Materials Project"}, {"formula": "V", "share_of_atoms": 0.083}, {"formula": "Zr", "share_of_atoms": 0.083}], "energy_above_that_mixture_meV_per_atom": 9}, "notes_on_the_results": {"notes": ["The magnetic order is undecided, since the lowest states are too close to rank with confidence."]}, "run_times": {"relaxation_and_ground_state": ["The learned potential PET-OMat, first guess at the structure, which DFT may not use (12 atoms): 10 s on 4 vCPUs (AMD EPYC).", "r²SCAN single point, 2 runs (12 atoms): 12 s (192 k-points, light settings) and 17 s (48 k-points, spin-polarised) on 4 vCPUs (AMD EPYC).", "r²SCAN single point, 10 runs (spin-polarised): from 11 s (12 atoms, 192 k-points, light settings) to 53 s (48 atoms, 60 k-points, light settings) on 16 vCPUs (AMD EPYC), summing to 4.1 min.", "r²SCAN relaxation, 2 runs (spin-polarised): 21 s (12 atoms, 200 k-points, 5 steps) and 23 s (24 atoms, 81 k-points, 4 steps) on 16 vCPUs.", "r²SCAN single point with band energies (24 atoms, 192 k-points, bands at 118 k-points, spin-polarised): 80 s on 16 vCPUs (AMD EPYC).", "Together these used 1.7 vCPU-hours."]}}